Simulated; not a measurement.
{"property": "binding of a point defect to a dislocation", "host": "GaP", "host_structure": "zinc-blende", "dislocation": "perfect screw dislocation", "burgers_vector": "1/2⟨110⟩, 3.86 Å long", "line": "⟨110⟩", "form": "glide set, reconstructed with a double period, which in r²SCAN lies 0.04 eV/Å above the lowest form found", "defect": "interstitial O", "series": ["Interstitials at the perfect screw dislocation (glide set) in GaP, by defect", "Interstitial O at the dislocations of GaP, by dislocation"], "definition": "The defect's energy in the perfect crystal less that at its best place found at the core, each over the same cell without it, so that a positive value means attraction. The defect is defined by the atoms added and removed, and may take any shape. The main value has the Fermi level at the middle of each method's own gap, and on each side the charge that HSE06 makes stable there, among those found. The cores' own bands keep their filling.", "cell": "A periodic cell of 576 atoms, 15.4 Å long along the line, has two straight dislocations of opposite sign. Each lies 19 Å from the nearest other, and the cell was strained to cancel its mean stress, except along the line. They were begun undissociated, and the cell is too small for widely split partials. One dislocation takes the defect.", "method": "Plane-wave PAW DFT in our DFT code, at 0 K, with no vibrations or spin–orbit coupling. Every run has a cutoff of 330 eV (the middle of its fade, and below the program's default for many elements) and Gaussian smearing of 0.01 eV. r²SCAN relaxed the structures, at its own lattice. The values in HSE06 and a dielectric-dependent r²SCAN hybrid (10.7% exact exchange, which is 1/ε∞ in r²SCAN) are single points on those. Each supercell's energy follows our DFT code's search for lower electronic states, magnetic ones included. The reference is a perfect supercell of 576 atoms with the same length along the line. Forces are under 0.02 eV/Å, at the k-point (¼, ¼, ¼). Charged cells have Kumagai and Oba's correction, with r²SCAN's static permittivity (a mean of 11.4), and the two cells are aligned by the potential at the atoms farthest from the cores. A charge counts only where our own test finds its carriers bound to the defect, and not spread through the cell or along a core. A carrier that only a hybrid's own relaxation would trap is missed.", "search": "At the core the learned potential PET-MAD made 96 relaxations, from unlike hollows and other places and from random leaps. At each charge of the main search another learned potential relaxed 76 starts. In 152 more in all, the interstitial had changed places with a near atom. DFT relaxed 20 structures: the lowest of those, and at other charges its own lowest and some with a bond opened. The perfect crystal was searched likewise, with 9 in DFT.", "known_errors": "This kind of calculation missed its small check against measurements. In Si, r²SCAN binds neutral O 44% and neutral B 90% more strongly than measured, and neutral Au 53% more weakly, though measurements average over sites. A weaker check of sites, mostly against images of nitride alloys, passed with 9 of 10: in eight cases in GaN, AlN and diamond (four from one experiment) r²SCAN puts the solute on the observed side of the core, as its size alone would, and in GaN it picks the dislocation that gathers more Al, but not the one that gathers more Mg. Binding energies in other hosts, and the charge levels, are unchecked. In 15 repeats, a cell with 1.8 times the atoms changed r²SCAN's binding by 0.025 eV (3%) on average, and by up to 0.08 eV (20%) for a charged dopant in GaAs. In 5, a longer line changed it by 0.016 eV (1%) on average. In 29 random cases, two searches from different seeds, one twice as wide and neither with exchanges of atoms, gave main values within 0.05 eV in 25. For a vacancy and an interstitial in SiC they differed by 0.6 and 0.7 eV (19 and 66%). In 6 cases the energy at some charge differed by over 0.1 eV, so the other charges and the levels are less sure. On 67 bindings in 14 semiconductors, r²SCAN in VASP differed by 0.024 eV (2%) on average, and at most by 0.18 eV (43%), for Cu in InP. That leaves out five in which VASP ended in another spin state, and those in which it gave no value. In 58 tests of r²SCAN, PBEsol and RPBE on small cells, these settings gave forces within 0.5% of those at 600 eV with the default cores.", "charge": {"at_the_core": 0, "in_the_perfect_crystal": 0}, "binding_energy_eV": {"r²SCAN": 1.94, "HSE06": 1.91, "dielectric-dependent r²SCAN hybrid": 1.98}, "agreement": "All find attraction. They span 0.07 eV, or 4% of their mean size.", "by_charge": {"+2": {"r²SCAN at the core": "1 P + 1 Ga at 1.59–1.88 Å, 0.0 μB, but not stable while the clean core is neutral, so the core itself may hold these carriers", "r²SCAN in the perfect crystal": "not calculated"}, "+1": {"r²SCAN at the core": "1 P + 1 Ga at 1.59–1.88 Å, 1.0 μB, but not stable while the clean core is neutral, so the core itself may hold these carriers", "r²SCAN in the perfect crystal": "not calculated"}, "0": {"r²SCAN at the core": "2 Ga at 1.83 Å, 0.0 μB", "r²SCAN in the perfect crystal": "1 P + 1 Ga at 1.57–1.82 Å, 0.0 μB", "binding_eV": {"r²SCAN": 1.94, "HSE06": 1.91}}, "−1": {"r²SCAN at the core": "changes the other dislocation's bonds, probably by passing carriers to it", "r²SCAN in the perfect crystal": "4 Ga at 2.01–2.08 Å, 1.0 μB, and metastable, as freeing carriers to a band gains 1.31 eV"}, "−2": {"r²SCAN at the core": "3 Ga at 1.89–2.03 Å, 0.0 μB, but not stable while the clean core is neutral, so the core itself may hold these carriers", "r²SCAN in the perfect crystal": "4 Ga at 2.04–2.05 Å, 0.0 μB"}}, "charge_levels": {"about": "Transitions between the charges that count, in eV above the perfect crystal's valence edge, so with no shallow, hydrogen-like ones. HSE06 has only the charges that r²SCAN makes stable, or nearly so, in or near its gap, at the core or in the crystal. The core's are given only within the window in which the clean core stays neutral, as judged by the clean array's bands and by opening a bond to trap two carriers. Here it's narrowed by a deeper trap, which separate runs found by relaxing a guest's charged form without the guest.", "r²SCAN": {"crystal's_gap": 1.85, "in_the_perfect_crystal": {"0/−2": 1.68}, "window": [0.16, 1.29], "at_the_core": "none found", "binding_eV_with_the_Fermi_level_at_the_window's_ends": [1.94, 1.94]}, "HSE06": {"crystal's_gap": 2.23, "in_the_perfect_crystal": {"0/−2": 2.02}, "window": [0.4, 1.68], "at_the_core": "none found", "binding_eV_with_the_Fermi_level_at_the_window's_ends": [1.91, 1.91]}}, "by_place": {"about": "r²SCAN's binding at each unlike place that it relaxed, with the charge 0 there and in the perfect crystal.", "columns": ["x from the core's middle (Å)", "y", "the clean site's volume (% over the crystal's)", "nearest atoms", "binding (eV)"], "rows": [[-0.4, 0.3, 3.1, "2 Ga at 1.83 Å", 1.94], [1.8, 2.7, 2.7, "1 P + 1 Ga at 1.59–1.88 Å", 1.26], [1.8, 2.7, 2.6, "1 P + 1 Ga at 1.59–1.88 Å", 1.19], [1.9, 2.7, 2.9, "1 P + 1 Ga at 1.59–1.92 Å", 0.98], [0.0, 0.0, 3.1, "2 P at 1.67 Å", 0.9]]}, "structures_in_r²SCAN": {"about": "Of the main states. Atoms are given in Å from the guest, with z along the line, and at the core y normal to {111}. The crystal's nearest neighbours are 2.36 Å apart. An interstitial's clean site is the six nearest atoms of the clean cell. A Löwdin charge depends on its basis, and suits only a comparison of the two places.", "clean_core": {"period_ang": 7.71, "in_7.71_ang_of_line": {"rings_of_3_4_5_or_7_atoms": {"5": 4, "7": 8}, "atoms_without_their_four_usual_neighbours": {"Ga bonded to 1 Ga and 3 P": 2, "P bonded to 3 Ga and 1 P": 2}}, "shortest_and_longest_bonds_ang": {"Ga–P": [2.3, 2.52], "P–P": [2.3, 2.3], "Ga–Ga": [2.62, 2.62]}, "least_and_greatest_bond_angle_deg": [91, 127]}, "at_the_core": {"ang_from_the_core's_middle": 0.4, "clean_site's_Voronoi_volume_percent_over_the_crystal's": 3.1, "electron's_potential_energy_at_the_clean_site_over_the_far_atoms'_eV": -0.04, "nearest_atoms": "2 Ga at 1.83 Å", "host_atoms_that_moved_over_0.3_bonds": 0, "Lowdin_charge_e": -0.75, "moment_added_to_the_cell_muB": 0.0, "atoms": ["O 0.00 0.00 0.00", "Ga -0.74 0.46 -1.61", "Ga -0.70 0.52 1.61", "P 0.87 -0.66 -2.87", "P 0.89 -0.63 2.87", "P -0.61 2.84 1.60", "P -2.87 -0.45 -1.60", "Ga 2.88 0.24 -1.71", "Ga 0.76 -2.83 1.71", "P -0.61 2.74 -2.24", "P -2.79 -0.41 2.24", "Ga 3.00 0.28 2.38", "Ga 0.77 -2.96 -2.38", "P 2.79 2.56 -0.98", "Ga 1.65 3.41 1.08", "P -1.44 -3.54 0.99", "Ga -2.63 -2.77 -1.07", "P 3.93 -0.53 0.29", "Ga -3.96 0.37 0.29", "Ga -1.74 3.58 -0.30", "P 1.84 -3.56 -0.30"]}, "in_the_perfect_crystal": {"nearest_atoms": "1 P + 1 Ga at 1.57–1.82 Å", "host_atoms_that_moved_over_0.3_bonds": 0, "Lowdin_charge_e": -0.74, "moment_added_to_the_cell_muB": 0.0, "relaxation_volume_from_the_cell's_pressure_ang3": 12.5, "atoms": ["O 0.00 0.00 0.00", "P 0.22 1.50 0.42", "Ga 0.25 -1.74 0.46", "Ga -0.90 2.13 -1.52", "P 1.41 -2.21 -1.50", "P -2.04 -2.21 0.49", "Ga 2.51 1.98 0.48", "Ga -0.87 1.97 2.44", "P 1.39 -2.11 2.45", "P 0.24 1.12 -3.34", "P -3.05 1.12 -1.44", "Ga 0.25 -1.26 -3.33", "Ga -3.04 -1.26 -1.43", "P 3.57 1.09 -1.44", "P -3.06 1.09 2.40", "Ga 3.58 -1.29 -1.44", "Ga -3.07 -1.29 2.41"]}}, "run_times": ["r²SCAN relaxation of the host alone in the dipole's cell, with a search for lower electronic states, in our DFT code (576 atoms): 46 s on one H200.", "a search of a defect's sites and shapes, with the learned potential PET-MAD, 2 runs (576 atoms): 632 to 916 s each on 16 vCPUs (AMD EPYC, AMD EPYC 9755).", "r²SCAN relaxation of the defect in the dipole's cell, with a search for lower electronic states, in our DFT code, 20 runs (577 atoms): 44 to 214 s each on one H100.", "relaxations with a learned potential, and not DFT, 14 runs (577 atoms): 8 to 26 s each on one shared H100.", "r²SCAN relaxation of the host after the guest has left, in the dipole's cell, with a search for lower electronic states, in our DFT code, 2 runs (576 atoms): 48 to 54 s each on one H100.", "HSE06 single point of the defect in the dipole's cell, with a search for lower electronic states, in our DFT code, 3 runs (577 atoms): 102 to 104 s each on one H100.", "HSE06 single point of the host alone in the dipole's cell, with a search for lower electronic states, in our DFT code (576 atoms): 79 s on one H200.", "r²SCAN relaxation of carriers that the clean core traps, in the dipole's cell, with a search for lower electronic states, in our DFT code, 4 runs (576 atoms): 43 to 82 s each on one H200.", "HSE06 single point of carriers that the clean core traps, in the dipole's cell, with a search for lower electronic states, in our DFT code (576 atoms): 101 s on one H100.", "HSE06 single point of carriers that the clean core traps, in the dipole's cell, with a search for lower electronic states, in our DFT code, 2 runs (576 atoms): 78 to 92 s each on one H200.", "dielectric-dependent r²SCAN hybrid single point of the defect in the dipole's cell, with a search for lower electronic states, in our DFT code (577 atoms): 130 s on one H100.", "dielectric-dependent r²SCAN hybrid single point of the host alone in the dipole's cell, with a search for lower electronic states, in our DFT code (576 atoms): 114 s on one H200.", "r²SCAN relaxation of the host alone in the perfect supercell, with a search for lower electronic states, in our DFT code (576 atoms): 35 s on one H200.", "r²SCAN relaxation of the defect in the perfect supercell, with a search for lower electronic states, in our DFT code, 8 runs (577 atoms): 43 to 131 s each on one H200.", "r²SCAN relaxation of the defect in the perfect supercell, with a search for lower electronic states, in our DFT code (577 atoms): 48 s on one H100.", "HSE06 single point of the defect in the perfect supercell, with a search for lower electronic states, in our DFT code (577 atoms): 90 s on one H200.", "HSE06 single point of the host alone in the perfect supercell, with a search for lower electronic states, in our DFT code (576 atoms): 79 s on one H200.", "HSE06 single point of the defect in the perfect supercell, with a search for lower electronic states, in our DFT code (577 atoms): 99 s on one H100.", "dielectric-dependent r²SCAN hybrid single point of the defect in the perfect supercell, with a search for lower electronic states, in our DFT code (577 atoms): 122 s on one H200.", "dielectric-dependent r²SCAN hybrid single point of the host alone in the perfect supercell, with a search for lower electronic states, in our DFT code (576 atoms): 112 s on one H200."]}